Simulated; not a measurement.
{"formula": "Cs2Sb", "space_group": "Pnma", "property": "the gap in a hybrid made for molecules, with unscreened exchange at long range", "method": {"name": "a long-range corrected hybrid, starting from the crystal as relaxed in r²SCAN+rVV10", "program": "dft", "settings": {"hybrid": "CAM-B3LYP"}, "run_in": "CAM-B3LYP", "as_run": ["The DFT code calculated the crystal as relaxed in r²SCAN+rVV10, with no atom moved, in CAM-B3LYP, which has 19% exact exchange at short range and 65% at long range, with parameters fitted to molecules."], "in_general": "CAM-B3LYP (Yanai et al., 2004) and LC-ωPBE (Vydrov and Scuseria, 2006) lack a crystal's screening. Spin–orbit coupling and zero-point motion are left out. Allowing for those, in our tests CAM-B3LYP's gaps were 1 to 3 eV too wide in semiconductors and main-group oxides, and LC-ωPBE's 4 to 5, reaching 5 and 7 with partly filled d shells. CAM-B3LYP was within about 1 eV in alkali halides and alkaline-earth fluorides. The DFT code gives the levels and the moments. Our own scripts find the band edges, taking levels between the k-mesh's points from a like hybrid of shorter range."}, "notes": ["The DFT code calculated the crystal as relaxed in r²SCAN+rVV10, with no atom moved, in CAM-B3LYP, which has 19% exact exchange at short range and 65% at long range, with parameters fitted to molecules."], "structure": {"cell": {"a": 16.051, "b": 6.346, "c": 11.129}, "sites": [["Cs", "4c", 0.0048, 0.25, 0.1727], ["Cs", "4c", 0.207, 0.25, 0.9123], ["Cs", "4c", 0.255, 0.25, 0.245], ["Cs", "4c", 0.4416, 0.25, 0.918], ["Sb", "4c", 0.1665, 0.25, 0.569], ["Sb", "4c", 0.347, 0.25, 0.5959]], "relaxed_in": "r²SCAN+rVV10", "starting_structure": "a measured one from the Crystallography Open Database"}, "values": {"band_gap_by_CAM-B3LYP_in_eV": 3.22}, "notes_on_the_results": {"notes": ["Band gap (CAM-B3LYP): 3.22 eV, indirect, from a point near k = (0.37, 0.26, 0) to Γ. At their nearest, the two edges' k-points lie 0.30 Å⁻¹ apart. The least direct gap is 3.31 eV, at Γ. r²SCAN+rVV10's own gap is 0.59 eV, and its least direct gap is 0.70 eV. Here k is in the reciprocal axes of the conventional cell."]}, "run_times": {"this_calculation": ["CAM-B3LYP single point (24 atoms, 4 k-points): 74 s on 32 vCPUs (AMD EPYC).", "The DFT code, double-range-separated hybrid single point with band energies (24 atoms, 4 k-points, bands at 7 k-points): 3.8 min on 32 vCPUs (AMD EPYC).", "Together these used 2.7 vCPU-hours."]}}